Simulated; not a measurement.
{"formula": "ZrS", "space_group": "P4/nmm", "property": "vacancy", "of": {"defect": "S vacancy", "charge": 0}, "method": {"name": "r²SCAN supercell, relaxed in a fixed cell", "program": "dft", "known_error": "In 25 pure metals the vacancy's energy was 0.3 eV from the measured one on average and up to 1.1 eV off; no alloy or metallic compound was checked, and of magnetic compounds only two oxides, whose O vacancies were 0.3 and 0.9 eV too high."}, "notes": ["It is in a supercell of 48 atoms that repeats every 9.8 Å.", "In the compound the chemical potential of S is at most its element's, and wherever it is lower, the vacancy costs less by as much."], "structure": {"origin_choice": 2, "cell": {"a": 3.602, "c": 5.552}, "sites": [["Zr", "2c", 0.25, 0.25, 0.1861], ["S", "2c", 0.25, 0.25, 0.7036]], "relaxed_in": "r²SCAN", "starting_structure": "a calculated one from the Materials Project"}, "values": {"formation_energy_with_its_atom_put_in_its_element_eV": 3.66, "the_same_with_no_atom_moved_eV": 3.78, "element_as": "orthorhombic S₈ (space group Fddd)", "change_of_net_moment_muB": 0.0}, "ground_state": {"method": "r²SCAN", "program": "dft", "energy_above_hull_meV_per_atom": 197, "magnetic_order": "none"}, "notes_on_the_results": {"notes": ["Relaxing moves the nearest atoms: 6 Zr by 0.05 Å inwards on average.", "A learned potential (PET-OMat) gave DFT its first guess. It also pushed the atoms around this vacancy to look for other minima, and the lowest that it reached in that way led DFT to a higher form. Also relaxed: the same site from a pushed guess, 0.15 eV higher (its largest move is Zr's 1.42 Å and its shortest new contact is Zr–Zr at 3.19 Å). That comparison is only on the relaxation's coarser k-points.", "The remaining notes are on the crystal's structure and ground state.", "The crystal lies 197 meV per atom above another structure of this formula, one built by analogy with a form of HfS, in space group P-6m2."]}, "run_times": {"this_property": ["The learned potential PET-OMat, relaxations of a supercell with a vacancy (47 atoms, 1 defect position): 22 s on 16 vCPUs (Intel Xeon).", "r²SCAN relaxation in a fixed cell, 3 runs (3×3×3 k-mesh): from 49 s (48 atoms, 4 steps) to 81 s (47 atoms, 6 steps) on 16 vCPUs (AMD EPYC), summing to 3.4 min.", "r²SCAN single point, 7 runs: from 19 s (4 atoms, 2,160 k-points) to 4.3 min (47 atoms, 3×3×3 k-mesh, spin-polarised) on 16 vCPUs, summing to 13 min.", "r²SCAN single point (4 atoms, 324 k-points): 6 s on 4 vCPUs (AMD EPYC).", "Together these used 4.5 vCPU-hours.", "Its runs, timed or not, include those on the perfect crystal, but not any shared ones behind its element's energy."]}}